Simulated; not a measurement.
{"formula": "Li3NbO4", "space_group": "C2/m", "property": "refractive index and optical absorption", "method": {"name": "r²SCAN by independent particles, moved to HSE06's gap, without excitons, local fields, phonons or spin–orbit coupling", "program": "dft", "known_error": "In our tests on 54 crystals with direct gaps over 1.2 eV, it missed the refractive index measured below the gap by 3% on average, while Abbe numbers were about a quarter too high, and absorption near the edge was often only half the measured."}, "notes": ["The onsets share the error of HSE06's gap. In our tests on 25 oxides of early transition metals to which it gave 2 to 4 eV, HSE06 missed the measured gap, mostly an edge of absorption, by 0.4 eV on average, and was usually too wide.", "Coordinates of k are in the reciprocal axes of the conventional cell.", "The remaining notes are on the crystal's structure and ground state.", "The gap in r²SCAN is typically 20 to 30% too narrow, by our tests."], "values": {"refractive_index_at_long_wavelengths": 2.02, "electronic_permittivity": 4.09, "refractive_index_at_589_nm": 2.08, "refractive_index_at_589_nm_by_polarisation": {"at 24° from a": 1.92, "along b": 2.09, "at 36° from c": 2.21}, "birefringence_at_long_wavelengths": 0.26, "birefringence_at_589_nm": 0.289, "abbe_number": 27, "onset_of_direct_absorption_at_1_per_μm_eV": 4.09, "onset_above_band_gap_eV": 0.23, "onset_of_direct_absorption_at_10_per_μm_eV": 5.46, "direct_absorption_at_589_nm_per_μm": 0, "efficiency_of_an_ideal_solar_cell_0.5_μm_thick_by_direct_absorption_percent": 0.0}, "structure": {"cell": {"a": 9.81, "b": 3.047, "c": 5.094, "beta": 102.53}, "sites": [["Li", "2a", 0, 0, 0], ["Li", "4i", 0.2489, 0, 0.7881], ["Nb", "2d", 0, 0.5, 0.5], ["O", "4i", 0.1124, 0, 0.3901], ["O", "4i", 0.3801, 0, 0.145]], "relaxed_in": "r²SCAN", "starting_structure": "a calculated one from the Open Quantum Materials Database"}, "ground_state": {"method": "r²SCAN", "program": "dft", "energy_above_hull_meV_per_atom": 62, "magnetic_order": "none"}, "notes_on_the_results": {"notes": ["Every transition is moved up by 1.00 eV, which makes the least direct gap 3.92 eV, as in HSE06. The band gap in HSE06 is 3.85 eV, and without phonons nothing is absorbed between the two.", "The transition across r²SCAN's least direct gap, at the zone-boundary point k = (1, 0, −0.5), is weak: its Kane energy 2|p|²/m is 0.08 eV, as a mean over polarisations. The first transition at that point whose mean Kane energy is 1 eV or more lies 1.54 eV higher.", "Some polarisation reaches 1 per μm at 3.96 eV, and at 4.28 eV all of them do, a spread of 0.32 eV. The first polarisation lies along b and the last at 30° from a, 90° apart.", "Up to 11 eV, the mean ε₂, smoothed by 0.1 eV, has peaks of 7.9 at 6.0 eV, 4.7 at 6.9 eV and 7.9 at 10.9 eV.", "The remaining notes are on the crystal's structure and ground state.", "The crystal lies 62 meV per atom above another structure of this formula, a measured one (COD 2009724) in space group I-43m."]}, "run_times": {"this_property": ["HSE06 single point with band energies (8 atoms, 128 k-points, bands at 2 k-points): 8 s on 16 vCPUs (AMD EPYC).", "r²SCAN single point with independent-particle optics (8 atoms, 225 k-points, 48 bands, k·p interpolation between the k-points): 26 s on 4 vCPUs (AMD EPYC).", "r²SCAN single point with independent-particle optics (8 atoms, 225 k-points, 1 k-point for the optics, 17 empty bands): 8 s on 4 vCPUs (AMD EPYC).", "Together these used 4.4 vCPU-minutes."]}}